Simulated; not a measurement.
{"formula": "Cu3TaTe3Se", "space_group": "R3m", "property": "Seebeck coefficient against doping and temperature", "of": {"carriers": "holes"}, "method": {"name": "Boltzmann equation at a constant relaxation time, on r²SCAN's bands with spin–orbit coupling and without rVV10", "program": "The DFT code and BoltzTraP2 26.3.1", "known_error": "In our only tests with gaps over 1 eV in r²SCAN, on three oxides and TiCoSb, whose gaps reach 2.2 eV, it fell short of all 14 measured coefficients, typically by a third."}, "notes": ["BoltzTraP2 interpolated the bands from 186 k-points that symmetry leaves distinct, and misses further points near the edges by about 2 meV.", "Each mass is that of one parabolic band with as many holes and the same conductivity or Seebeck coefficient. Those are of the holes alone, and count the undoped crystal's own among them.", "The values without an axis are for grains of all orientations side by side.", "While one sign of carrier conducts, the coefficient depends on how the relaxation time changes with energy, and not on its length. The second set of values has scattering in proportion to the density of states, which in doped crystals missed measurements by more, nearly always falling short, and sometimes had the wrong sign.", "Doping only moves the Fermi level in the static crystal's bands, which is crude at 10²¹ per cm³. Phonon drag and polarons are left out, and whether the crystal can be so doped or so heated isn't calculated.", "The remaining notes are on the crystal's structure and ground state.", "r²SCAN+rVV10 puts Cu's and Ag's filled d levels too high, so such a compound's gap is typically 0.6 to 1.1 eV too narrow, and can close."], "caution": "Some of these results are doubtful; see the notes after them.", "values": {"net_doping_per_cm3": [1e+18, 1e+19, 1e+20, 1e+21], "seebeck_coefficient_microvolt_per_K": {"300 K": [387, 198, 72, 51], "600 K": [500, 307, 154, 95], "900 K": [590, 405, 234, 132]}, "seebeck_coefficient_with_scattering_by_density_of_states_microvolt_per_K": {"300 K": [333, 146, 17, -20], "600 K": [419, 225, 58, -20], "900 K": [485, 290, 110, -6]}, "seebeck_coefficient_by_axis_microvolt_per_K": {"a": {"300 K": [387, 198, 68, 45], "600 K": [494, 301, 146, 86], "900 K": [580, 394, 222, 123]}, "c": {"300 K": [387, 200, 82, 60], "600 K": [515, 324, 177, 109], "900 K": [617, 434, 263, 147]}}, "conductivity_over_relaxation_time_1e18_per_ohm_m_s": {"300 K": [0.06, 0.58, 4.6, 30], "600 K": [0.05, 0.49, 4.2, 26], "900 K": [0.039, 0.38, 3.4, 22]}, "conductivity_over_relaxation_time_by_axis_1e18_per_ohm_m_s": {"a": {"300 K": [0.068, 0.66, 5.2, 28], "600 K": [0.056, 0.55, 4.6, 25], "900 K": [0.042, 0.41, 3.6, 21]}, "c": {"300 K": [0.043, 0.42, 3.6, 33], "600 K": [0.038, 0.38, 3.5, 29], "900 K": [0.034, 0.33, 3.1, 24]}}, "undoped_seebeck_coefficient_microvolt_per_K": {"600 K": 397, "900 K": 262}, "undoped_seebeck_coefficient_with_scattering_by_density_of_states_microvolt_per_K": {"600 K": 930, "900 K": 609}, "undoped_seebeck_coefficient_by_axis_microvolt_per_K": {"a": {"600 K": 456, "900 K": 285}, "c": {"600 K": 246, "900 K": 210}}, "undoped_conductivity_over_relaxation_time_1e18_per_ohm_m_s": {"600 K": 8.1e-05, "900 K": 0.0062}, "undoped_conductivity_over_relaxation_time_by_axis_1e18_per_ohm_m_s": {"a": {"600 K": 8.7e-05, "900 K": 0.0065}, "c": {"600 K": 6.8e-05, "900 K": 0.0056}}, "undoped_carriers_of_each_sign_per_cm3": {"600 K": 1100000000000000.0, "900 K": 1.1e+17}, "fermi_level_below_the_valence_band_top_eV": {"300 K": [-0.05, 0.02, 0.15, 0.39], "600 K": [-0.17, -0.04, 0.12, 0.35], "900 K": [-0.32, -0.14, 0.05, 0.3]}, "conductivity_mass_in_electron_masses": {"300 K": [0.47, 0.48, 0.61, 0.94], "600 K": [0.56, 0.57, 0.67, 1.1], "900 K": [0.73, 0.74, 0.82, 1.3]}, "seebeck_mass_in_electron_masses": {"300 K": [0.44, 0.44, 0.53, 1.7], "600 K": [0.53, 0.54, 0.68, 1.7], "900 K": [0.76, 0.78, 0.92, 1.7]}, "highest_power_factor_over_relaxation_time_1e10_W_per_m_K2_s": {"300 K": 7.6, "600 K": 24, "900 K": 39}, "doping_at_that_power_factor_per_cm3": {"300 K": 1e+21, "600 K": 1e+21, "900 K": 1e+21}, "seebeck_coefficient_at_that_power_factor_microvolt_per_K": {"300 K": 51, "600 K": 95, "900 K": 132}, "with_a_coefficient_of_at_least_100_microvolt_per_K": {"highest_power_factor_over_relaxation_time_1e10_W_per_m_K2_s": {"300 K": 2.5, "600 K": 22}, "doping_at_that_power_factor_per_cm3": {"300 K": 3e+19, "600 K": 8e+20}, "seebeck_coefficient_at_that_power_factor_microvolt_per_K": {"300 K": 134, "600 K": 100}}, "gap_of_these_bands_eV": 1.17}, "structure": {"cell": {"a": 8.21, "c": 10.213}, "sites": [["Cu", "9b", 0.1645, 0.8355, 0], ["Ta", "3a", 0, 0, 0.1674], ["Te", "9b", 0.1757, 0.8243, 0.2537], ["Se", "3a", 0, 0, 0.9283]], "relaxed_in": "r²SCAN+rVV10", "starting_structure": "a guess, made by putting other elements into another crystal's structure, and relaxing or resizing it with learned potentials"}, "ground_state": {"method": "r²SCAN+rVV10", "program": "dft", "energy_above_hull_meV_per_atom": 2, "magnetic_order": "none"}, "notes_on_the_results": {"notes": ["The undoped crystal's own electrons and holes change the coefficient by 10 μV/K or more up to 10¹⁸ per cm³ at 900 K, and the second set's often at heavier doping and lower temperature too. Those values hang on the gap, and on giving electrons and holes the same relaxation time. r²SCAN usually makes a gap too narrow. HSE06 gives these bands a gap of 1.60 eV.", "The bands have a gap of 1.17 eV, against a gap of 1.24 eV without spin–orbit coupling.", "Within 0.3 eV of their top, the valence bands have maxima at the zone-boundary point k = (0, 0, 1.5) (one valley) and at the zone-boundary point k = (0, 0, 1.5) (one valley, 0.20 eV lower). Here k is in the reciprocal axes of the conventional cell. Valleys with a barrier of under 15 meV between them count as one.", "The undoped values hang on the gap, and the coefficient above all on the assumption that electrons and holes have the same relaxation time. At 600 K they hold only for a perfect crystal, since a real one's defects can outnumber so few carriers. At 600 K the coefficient can be tens of μV/K off, since the sums count no state over 18 kT from the Fermi level. At 300 K the gap is too wide for the sums to give them.", "The highest power factor is sought among the dopings of 10¹⁷ to 10²¹ per cm³ that give the coefficient the carriers' own sign, and leave the Fermi level within 0.5 eV of the gap. At 300, 600 and 900 K it is still rising at one of those limits. At 300 and 600 K its coefficient is under 100 μV/K in size, so the carriers' own conduction of heat would leave a poor thermoelectric."]}, "run_times": {"this_property": ["r²SCAN single point, 2 runs (8 atoms): 11 s (54 k-points) and 22 s (200 k-points) on 4 vCPUs (AMD EPYC).", "r²SCAN single point with band energies, 2 runs (8 atoms, 54 k-points): 16 s (bands at 21 k-points) and 17 s (bands at 36 k-points) on 4 vCPUs (AMD EPYC).", "r²SCAN+SOC single point with band energies, 3 runs (8 atoms, 54 k-points): from 16 s (bands at 31 k-points) to 71 s (bands at 127 k-points) on 16 vCPUs (Intel Xeon), summing to 1.9 min.", "BoltzTraP2, band interpolation and Boltzmann transport (8 atoms, 16 bands, 186 irreducible k-points): 6 s on 4 vCPUs (AMD EPYC).", "BoltzTraP2, band interpolation and search for valleys (8 atoms, 16 bands, 186 irreducible k-points): 2 s on 4 vCPUs (AMD EPYC).", "Together these used 36 vCPU-minutes."]}}